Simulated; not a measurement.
{"formula": "SrY2Te4", "space_group": "Cmcm", "property": "band gap", "method": {"name": "HSE06, without phonons or spin–orbit coupling, but for the values that name the coupling", "program": "dft", "known_error": "In our tests on 150 semiconductors to which it gave 1 to 4 eV, HSE06 missed the measured gap by 0.3 eV on average, and was up to about 1 eV too narrow in ionic ones."}, "notes": ["HSE06's band edges were sought on its k-mesh, at points where the ground state's bands lie at or near their edges, and where its own levels pointed to a narrower gap. So a place that symmetry doesn't fix is usually taken from those bands, and is only rough.", "The change that spin–orbit coupling makes to the gap is from HSE06 made self-consistent with it.", "In our tests on 16 gaps under 4 eV, HSE06 with the coupling was 0.2 eV narrower than measured on average, and it can be 1 eV narrower in an ionic crystal.", "Coordinates of k are in the reciprocal axes of the conventional cell."], "caution": "The crystal's structure or ground state is in some doubt; see the notes after the results.", "structure": {"cell": {"a": 4.398, "b": 14.395, "c": 15.114}, "sites": [["Sr", "4c", 0, 0.1129, 0.25], ["Y", "8f", 0, 0.3653, 0.0678], ["Te", "4a", 0, 0, 0], ["Te", "4c", 0, 0.4463, 0.25], ["Te", "8f", 0, 0.2728, 0.6168]], "relaxed_in": "r²SCAN+rVV10", "starting_structure": "a calculated one from the Alexandria database"}, "values": {"band_gap_eV": 1.06, "gap_type": "indirect", "valence_top_at": "Γ", "conduction_bottom_at": "zone-boundary point k = (0, 1, 0)", "least_direct_gap_eV": 1.57, "least_direct_gap_at": "near k = (0, 0.85, 0)", "band_gap_with_spin_orbit_eV": 0.83, "least_direct_gap_with_spin_orbit_eV": 1.41}, "ground_state": {"method": "r²SCAN+rVV10", "program": "dft", "energy_above_hull_meV_per_atom": 13, "band_gap_eV": 0.75, "band_gap_with_spin_orbit_eV": 0.54, "magnetic_order": "none"}, "notes_on_the_results": {"notes": ["The remaining notes are on the crystal's structure and ground state.", "The crystal lies 13 meV per atom above another structure of this formula, one built by analogy with a form of BaY₂Te₄, in space group Pnma."]}, "run_times": {"this_property": ["HSE06 single point with band energies (14 atoms, 48 k-points, bands at 1 k-point): 26 s on 32 vCPUs (Intel Xeon).", "HSE06 single point with band energies (14 atoms, 12 k-points, bands at 1 k-point): 14 s on 16 vCPUs (Intel Xeon).", "HSE06+SOC single point with band energies (14 atoms, 12 k-points, bands at 1 k-point): 77 s on 32 vCPUs (Intel Xeon).", "Together these used 59 vCPU-minutes."]}}